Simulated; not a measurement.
{"formula": "NdTl", "space_group": "Pm-3m", "property": "phonon-limited electrical resistivity", "method": {"name": "Harmonic phonons and their coupling to the electrons by linear response in r²SCAN, without spin–orbit coupling, and then the Boltzmann equation, whose result our own script scales to the converged plasma energy", "program": "our DFT code", "known_error": "In our tests it gave 0.35 to 1.6 times the measured resistivities of 37 compounds, and typically 0.85 times, but no crystal in those tests has 4f moments."}, "notes": ["The mesh of phonons stands for a supercell 16 Å wide. The electrons' smearing of 0.4 eV, with which the phonons were calculated, can hide a weak charge-density wave.", "The wire is a square one, whose walls scatter every electron diffusely.", "The 4f moments of Nd, which would scatter the carriers too, are left out. Spin–orbit coupling is left out, which may matter with Tl.", "In our tests on 20 superconductors, λ in r²SCAN was typically 1.5 times the value inferred from experiment.", "The remaining notes are on the crystal's structure and ground state.", "Nd is calculated as trivalent, with its 4f electrons held in the core, so their moment and levels are left out. Its PAW file is pslibrary's, regenerated with an added f projector that was set by agreement with VASP.", "The ground state's values with spin–orbit coupling are our DFT code's without it, plus the changes that VASP finds in r²SCAN, since our DFT code can't add it with our PAW files that hold 4f electrons in the core."], "structure": {"cell": {"a": 3.886}, "sites": [["Nd", "1a", 0, 0, 0], ["Tl", "1b", 0.5, 0.5, 0.5]], "relaxed_in": "r²SCAN", "starting_structure": "a measured one from the Crystallography Open Database"}, "values": {"resistivity_300K_microohm_cm": 37, "resistivity_rise_300K_percent_per_K": 0.34, "resistivity_77K_microohm_cm": 8.3, "resistivity_of_8nm_wire_along_best_of_three_axes_300K_microohm_cm": 74, "current_weighted_mean_free_path_300K_nm": 11, "drude_lifetime_300K_fs": 11, "electronic_thermal_conductivity_by_wiedemann_franz_300K_W_per_m_K": 20, "plasma_energy_eV": 3.5, "root_mean_square_fermi_speed_1e6_m_per_s": 0.46, "states_of_both_spins_at_fermi_level_per_eV_per_atom": 0.67, "electron_phonon_coupling_lambda": 0.28, "transport_electron_phonon_coupling": 0.42, "phonon_energy_below_which_half_of_the_transport_coupling_lies_meV": 6.4}, "ground_state": {"method": "r²SCAN", "program": "our DFT code", "energy_above_hull_meV_per_atom": 0, "magnetic_order_without_4f_moments": "none"}, "notes_on_the_results": {"notes": ["In μΩ cm, the resistivity is 1207 times the transport coupling, λ_tr, over the square of the plasma energy in eV, times 0.99 for how fully 300 K excites the phonons, and times 0.93 for the rest: the current favours the states that scatter least, and the bands change within kT of the Fermi level. The rise with temperature and the value at 77 K are by Ziman's formula, which at 77 K lay 10 to 80% above the full Boltzmann equation in our tests.", "The mean free path isn't scaled to the converged plasma energy, and its convergence with the mesh for the Fermi surface wasn't checked. With an eighth of the points on the mesh for the Fermi surface, the resistivity comes out 2% higher, and the wire's differs by 2%. The full mesh's density of states is within 3% of the converged one. The phonons' own mesh wasn't refined. The phonons were calculated directly at only some of the wavevectors that would double the primitive cell, so an instability there could be missed. They are only interpolated at q = (0.5, 0, 0) and q = (0.5, 0.5, 0) in the reciprocal axes of the cell that is given."]}, "run_times": {"this_property": ["Our DFT code, r²SCAN single point (2 atoms, 256 k-points): 2 s on 4 vCPUs (Intel Xeon).", "Our DFT code, r²SCAN relaxation, 2 runs (2 atoms, 2 steps): 5 s (1,458 k-points) and 19 s (3,456 k-points) on 4 vCPUs (Intel Xeon).", "Our DFT code, r²SCAN DFPT electron–phonon coupling with its ground state, Boltzmann resistivity and Eliashberg equations (2 atoms, 1,458 k-points, 54-point q-mesh, 21,296-point fine k- and q-mesh): 13 min on 16 vCPUs (Intel Xeon).", "Together these used 3.6 vCPU-hours."]}}